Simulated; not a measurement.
{"formula": "C20H11ClN2O2", "space_group": "P-1", "property": "Bader charges", "method": {"name": "r²SCAN+rVV10, with Bader's analysis of the density", "program": "our DFT code", "known_error": "In our tests on over 100 crystals, our DFT code's and VASP's mean charges of an element differed by 0.01 e in the median, and by about 0.3 e at most, in perchlorates, where our DFT code's match a calculation with all the electrons."}, "notes": ["Sites are numbered by element in the order of the structure's list, and are given only where an element's atoms differ by 0.05 e or more.", "A Bader charge is not an oxidation state: in a salt it's usually smaller, and in an alloy it also counts how the atoms share the space.", "Our own script averages the atoms' charges, and gives any maximum of the density on a bond between two like atoms of a non-metal or metalloid to those atoms.", "The remaining notes are on the crystal's structure and ground state.", "In a crystal of molecules, the gap in r²SCAN+rVV10 was typically 35 to 45% narrower than by G₀W₀ in our tests."], "values": {"mean_charges_e": {"C": 0.22, "H": 0.08, "O": -1.2, "N": -1.29, "Cl": -0.25}, "charges_of_unlike_sites_e": {"C1": -0.02, "C2": -0.02, "C3": 0.0, "C4": 0.04, "C5": 0.02, "C6": 0.0, "C7": 0.03, "C8": 0.35, "C9": 0.02, "C10": 1.4, "C11": 0.49, "C12": -0.03, "C13": -0.02, "C14": 0.01, "C15": 0.5, "C16": -0.03, "C17": -0.02, "C18": 0.49, "C19": -0.02, "C20": 1.17, "H1": 0.1, "H2": 0.09, "H3": 0.12, "H4": 0.07, "H5": 0.12, "H6": 0.06, "H7": 0.09, "H8": 0.07, "H9": 0.08, "H10": 0.05, "H11": 0.05}, "mean_basin_volumes_Å3": {"C": 10.0, "H": 6.5, "O": 15.3, "N": 13.2, "Cl": 29.5}}, "structure": {"cell": {"a": 8.759, "b": 9.143, "c": 10.461, "alpha": 68.07, "beta": 88.58, "gamma": 70.41}, "sites": [["C", "2i", 0.0343, 0.3388, 0.1929], ["C", "2i", 0.0725, 0.28, 0.0868], ["C", "2i", 0.1377, 0.4007, 0.2379], ["C", "2i", 0.145, 0.0361, 0.689], ["C", "2i", 0.1754, 0.0525, 0.8117], ["C", "2i", 0.2174, 0.2784, 0.0293], ["C", "2i", 0.237, 0.8972, 0.6622], ["C", "2i", 0.2819, 0.4018, 0.179], ["C", "2i", 0.306, 0.929, 0.9066], ["C", "2i", 0.3107, 0.6377, 0.2164], ["C", "2i", 0.3213, 0.3376, 0.0765], ["C", "2i", 0.3376, 0.3713, 0.5811], ["C", "2i", 0.3488, 0.849, 0.2931], ["C", "2i", 0.3676, 0.7711, 0.7584], ["C", "2i", 0.402, 0.7911, 0.8794], ["C", "2i", 0.4033, 0.2181, 0.5684], ["C", "2i", 0.4115, 0.6915, 0.2839], ["C", "2i", 0.4293, 0.4186, 0.6564], ["C", "2i", 0.4411, 0.8944, 0.3663], ["C", "2i", 0.4503, 0.6162, 0.7339], ["H", "2i", -0.0107, 0.2369, 0.048], ["H", "2i", 0.0781, 0.6596, 0.7608], ["H", "2i", 0.0974, 0.1603, 0.8311], ["H", "2i", 0.1057, 0.4514, 0.3174], ["H", "2i", 0.2093, 0.8836, 0.568], ["H", "2i", 0.2155, 0.4571, 0.5343], ["H", "2i", 0.227, 0.9322, 0.2439], ["H", "2i", 0.2529, 0.2331, 0.9471], ["H", "2i", 0.3349, 0.9376, 1.003], ["H", "2i", 0.3319, 0.1839, 0.5087], ["H", "2i", 0.3928, 1.0166, 0.3734], ["O", "2i", 0.1715, 0.7227, 0.1608], ["O", "2i", 0.4689, 0.328, 0.0227], ["N", "2i", 0.3605, 0.5681, 0.6729], ["N", "2i", 0.3851, 0.4719, 0.2214], ["Cl", "2i", 0.0078, 0.8029, 0.4374]], "relaxed_in": "r²SCAN+rVV10", "starting_structure": "a measured one from the Crystallography Open Database"}, "ground_state": {"method": "r²SCAN+rVV10", "program": "our DFT code", "energy_above_hull_meV_per_atom": 279, "magnetic_order": "none"}, "notes_on_the_results": {"notes": ["The remaining notes are on the crystal's structure and ground state.", "Its volume ends 6% smaller than in the measured structure from which it began. The calculation leaves out thermal and zero-point expansion."]}, "run_times": {"this_property": ["Our DFT code, r²SCAN+rVV10 single point with Bader charges (72 atoms, 60 k-points): 78 s on 16 vCPUs (Intel Xeon)."]}}